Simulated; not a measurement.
{"material": "amorphous SiO₂/largely crystalline HfO₂ with an oxide layer of 50% Al and 50% Sc", "family": "dipole layers between amorphous silica and largely crystalline hafnia", "design": {"dopant": "Sc", "codopant": "Al", "share": 50}, "added_cations_1e14_per_cm2": {"Al": 3.63, "Sc": 3.63}, "method": "Learned potentials made this structure. NEP89 quenched the two films, and PET-MAD relaxed them, and then, with every mass set to 25 u, melted the middle of the stack at 5000 K, held it at 3200 K for 4.5 ps, cooled it to 1400 K in 9 ps and then to 100 K, and relaxed it. r²SCAN at 500 eV (PAW, Γ point, dipole correction) then relaxed it for up to 12 steps, towards 0.12 eV/Å. Atoms tagged 0 stayed where the potentials put them, and those tagged 2 moved as one body. The undoped stacks' and crystalline oxides' values were calculated beforehand in the DFT code, with the same PAW files. A threshold shift is the vacuum step of a blank, which is the same stack with a layer of HfO₂, less this stack's.", "check_against_measurements": "This method missed its check: for six elements, differences between mean shifts were 0.32 V off, where 0.25 was allowed and predicting no change gives 0.44. That supports a large change's direction, and not its size. The other quantities are unchecked. Measured with Al alone, in other stacks: +40 mV for each 10¹⁴/cm² (Suarez-Segovia et al., IEEE Electron Device Letters), and +0.12 V for 0.56 nm of its oxide (Zheng et al., IEEE Transactions on Electron Devices, 2022). Measured with Sc alone, in other stacks: −0.05 V for a whole film of its oxide, with fixed charge taken out (Adachi et al., ECS Transactions 11(4), 157, 2007).", "limits": "There is no silicon channel, gate metal or fixed charge, and the layer was put at the interface by hand. The potentials have no explicit long-range electrostatics. PET-MAD's energies favour large dipoles more than r²SCAN's do, so it probably exaggerates differences between layers. The slab's free faces can set its gap. The melt's height is fixed by an assumed volume for each oxide, which the added thickness mostly repeats.", "note": "This is one small glass. Its step scatters from glass to glass by 0.6 to 1.2 V, depending on the layer, so only the mean of many is a prediction. A state's shares are as the DFT code divides it among the atoms, and another division would give other shares.", "zero_of_the_shifts": "The blank only adds HfO₂ to HfO₂, which should shift nothing, yet its vacuum step lies 0.26 ± 0.05 V from that of the stack with no layer, for an unknown cause. So the zero of these shifts is unsure by about that much, and those from the blank were mostly more negative than the measured ones. This layer's mean shift is negative from the blank and positive from the stack with no layer, so the calculation doesn't show which way it moves a threshold.", "threshold_shift_of_all_cells_V": {"mean": -0.108, "standard_error": 0.071, "cells": 127, "mean_from_the_stack_with_no_layer": 0.156}, "r2SCAN": {"vacuum_step_hafnia_less_silica_eV": -1.546, "slab_gap_eV": 4.518, "highest_filled_state_shares": {"Si": 0.0, "O": 0.95, "Hf": 0.03, "Al": 0.01, "Sc": 0.0}, "lowest_empty_state_shares": {"Si": 0.0, "O": 0.4, "Hf": 0.6, "Al": 0.0, "Sc": 0.01}, "threshold_shift_V": 0.128, "largest_force_left_eV_per_angstrom": 0.575, "dopants": {"Al": {"effective_coordination_number": 3.93, "oxygen_bond_angstrom": 1.767, "share_of_its_oxygens_on_Si": 0.43, "share_of_its_oxygens_on_Hf": 0.57}, "Sc": {"effective_coordination_number": 5.18, "oxygen_bond_angstrom": 2.1, "share_of_its_oxygens_on_Si": 0.59, "share_of_its_oxygens_on_Hf": 0.55}}, "Si_O_Si_bridges": 39, "oxygens_on_one_Si": 18, "O_O_bonds": 0}, "structure_from_the_learned_potentials": {"cell_angstrom": [10.5, 10.5, 28.0], "elements": "Si O O Si Si Si Si O O Si Si O Si O O O O O O Si O O Si O O O O Si O Si O Si O O O O O O Si O O O Si O Si O Si Si O Si O Si Si O O Si O O O O O O O Si O Si O O O O O O O O O Hf Hf Hf O O O Hf O Hf O Hf O Hf Hf Hf O O O Hf O O Hf Hf O O Hf Hf O O O Hf O O Hf O O Hf O O O O O Hf Hf O O Hf O O Hf O O Hf Hf O O O O O O O O O O O Hf O O O O Al Sc O O O Sc O Sc Al O O Sc O O O Al O Al O", "tags": "00011000001101010111011001100101111101110100111110001101111001001010101012121222221222212211211211212121112211121121212211221222211121121121112211111111111111111111", "positions_angstrom": [[0.76, 0.581, 5.78], [4.452, 4.374, 7.946], [8.65, 3.185, 6.669], [2.01, 4.535, 11.843], [9.67, 4.846, 10.396], [4.683, 7.5, 6.48], [5.706, 1.906, 5.873], [0.191, 9.733, 6.487], [2.17, 0.05, 5.128], [8.631, 1.666, 6.08], [6.111, 6.533, 10.479], [4.598, 7.084, 10.225], [9.533, 9.768, 7.63], [9.85, 6.909, 13.21], [4.379, 6.017, 5.867], [0.664, 4.692, 10.954], [1.183, 1.844, 6.706], [1.518, 0.294, 10.811], [8.562, 3.882, 11.087], [7.818, 9.482, 12.788], [5.341, 3.475, 5.608], [5.665, 10.423, 9.558], [6.975, 3.684, 11.231], [3.704, 10.429, 7.383], [3.813, 7.754, 7.836], [4.521, 0.937, 12.025], [9.304, 6.396, 10.646], [9.352, 4.511, 7.273], [2.787, 3.875, 5.969], [5.955, 4.992, 18.153], [4.206, 8.718, 5.489], [6.508, 4.554, 14.233], [10.382, 9.718, 9.039], [6.838, 3.421, 15.314], [7.326, 8.56, 14.055], [6.748, 10.342, 11.945], [7.197, 1.58, 5.33], [6.447, 7.036, 11.964], [3.176, 4.386, 9.062], [6.131, 4.867, 10.547], [8.646, 0.603, 7.323], [3.143, 3.923, 10.692], [1.56, 3.396, 6.917], [2.054, 3.38, 8.462], [3.316, 7.352, 9.287], [1.692, 3.222, 12.758], [9.73, 7.53, 11.741], [4.542, 0.974, 13.781], [2.36, 8.586, 9.636], [7.62, 7.162, 7.628], [9.89, 1.242, 5.087], [4.726, 0.668, 8.413], [5.833, 0.727, 10.982], [4.035, 1.886, 16.787], [8.622, 8.436, 7.625], [1.041, 9.396, 10.169], [7.027, 6.9, 9.154], [3.83, 1.542, 9.461], [2.854, 4.585, 15.694], [9.582, 4.357, 8.869], [0.354, 4.46, 6.638], [0.545, 8.323, 11.275], [4.675, 0.869, 5.153], [4.265, 4.461, 6.322], [8.702, 0.093, 13.598], [3.661, 10.243, 5.758], [2.584, 5.898, 9.156], [8.454, 5.859, 7.044], [2.51, 5.768, 12.705], [5.608, 1.663, 7.49], [6.516, 2.196, 10.758], [6.298, 7.531, 6.741], [4.998, 8.494, 19.25], [6.593, 1.449, 22.911], [4.727, 7.729, 14.523], [5.155, 1.448, 21.385], [0.979, 1.521, 17.577], [10.411, 4.943, 21.381], [6.268, 10.197, 21.098], [9.038, 4.942, 22.849], [3.742, 6.703, 20.906], [10.405, 1.447, 21.382], [5.625, 3.539, 17.579], [5.153, 8.449, 21.391], [3.74, 10.201, 20.902], [7.741, 10.196, 22.483], [9.0, 3.188, 20.897], [3.637, 6.848, 18.85], [7.743, 6.696, 22.483], [7.744, 3.193, 22.481], [2.442, 8.456, 18.714], [10.093, 8.478, 15.477], [3.782, 8.453, 22.863], [9.391, 6.598, 15.11], [9.97, 10.332, 17.257], [8.993, 6.698, 20.898], [3.584, 10.153, 18.574], [8.605, 10.394, 18.766], [1.341, 8.448, 22.91], [7.494, 5.872, 14.398], [2.491, 6.698, 22.487], [8.9, 3.293, 18.813], [6.276, 3.196, 21.09], [10.112, 1.495, 19.239], [2.015, 10.292, 17.008], [1.083, 4.741, 16.921], [1.027, 3.195, 21.09], [6.599, 4.944, 22.911], [7.918, 1.984, 14.029], [4.628, 9.336, 16.894], [2.401, 7.805, 15.771], [2.492, 3.195, 22.484], [10.088, 3.247, 17.267], [10.263, 8.382, 19.031], [1.02, 6.697, 21.097], [7.636, 1.72, 18.484], [1.018, 10.199, 21.096], [9.034, 6.804, 18.666], [2.488, 10.199, 22.487], [9.034, 8.448, 22.853], [4.771, 4.919, 19.328], [3.854, 2.823, 18.682], [3.784, 1.448, 22.859], [3.749, 3.194, 20.901], [6.35, 8.316, 17.604], [6.268, 6.698, 21.099], [1.347, 4.945, 22.91], [10.405, 8.448, 21.383], [5.16, 4.945, 21.386], [10.035, 5.021, 19.274], [10.387, 6.493, 17.061], [7.222, 10.068, 17.117], [8.99, 10.198, 20.896], [7.513, 5.042, 18.596], [3.922, 2.428, 14.038], [6.594, 8.447, 22.913], [4.97, 1.232, 19.218], [7.959, 7.252, 16.824], [1.341, 1.451, 22.912], [2.036, 3.297, 17.977], [0.928, 8.571, 17.123], [2.401, 1.221, 19.04], [3.787, 4.946, 22.855], [9.034, 1.442, 22.856], [5.362, 6.394, 17.514], [3.147, 2.809, 15.535], [3.301, 6.161, 14.491], [9.54, 2.882, 13.653], [3.607, 10.284, 14.279], [8.603, 8.683, 11.666], [2.764, 1.71, 11.058], [5.156, 5.362, 13.994], [8.648, 9.901, 15.597], [6.193, 7.126, 13.708], [6.026, 0.948, 14.434], [8.272, 1.41, 15.833], [6.373, 1.74, 16.703], [2.228, 5.854, 18.117], [6.793, 3.604, 12.878], [0.214, 4.965, 15.004], [3.75, 8.95, 15.38], [7.687, 8.48, 19.096], [0.58, 3.341, 14.2], [1.381, 2.407, 15.543]]}, "structure_after_r2SCAN": {"cell_angstrom": [10.5, 10.5, 28.0], "elements": "Si O O Si Si Si Si O O Si Si O Si O O O O O O Si O O Si O O O O Si O Si O Si O O O O O O Si O O O Si O Si O Si Si O Si O Si Si O O Si O O O O O O O Si O Si O O O O O O O O O Hf Hf Hf O O O Hf O Hf O Hf O Hf Hf Hf O O O Hf O O Hf Hf O O Hf Hf O O O Hf O O Hf O O Hf O O O O O Hf Hf O O Hf O O Hf O O Hf Hf O O O O O O O O O O O Hf O O O O Al Sc O O O Sc O Sc Al O O Sc O O O Al O Al O", "tags": "00011000001101010111011001100101111101110100111110001101111001001010101012121222221222212211211211212121112211121121212211221222211121121121112211111111111111111111", "positions_angstrom": [[0.76, 0.581, 5.78], [4.452, 4.374, 7.946], [8.65, 3.185, 6.669], [2.013, 4.494, 11.751], [9.695, 4.943, 10.328], [4.683, 7.5, 6.48], [5.706, 1.906, 5.873], [0.191, 9.733, 6.487], [2.17, 0.05, 5.128], [8.631, 1.666, 6.08], [6.029, 6.474, 10.364], [4.553, 7.12, 10.21], [9.533, 9.768, 7.63], [9.684, 6.763, 12.893], [4.379, 6.017, 5.867], [0.619, 4.64, 10.971], [1.183, 1.844, 6.706], [1.623, 0.359, 10.805], [8.438, 4.239, 11.057], [8.014, 9.494, 12.482], [5.341, 3.475, 5.608], [5.805, 10.367, 9.401], [6.931, 3.714, 11.038], [3.704, 10.429, 7.383], [3.813, 7.754, 7.836], [4.771, 0.623, 11.808], [9.59, 6.543, 10.262], [9.352, 4.511, 7.273], [2.787, 3.875, 5.969], [6.066, 4.622, 17.754], [4.206, 8.718, 5.489], [6.525, 4.292, 14.053], [10.377, 9.785, 9.051], [7.143, 3.19, 15.05], [7.418, 8.604, 13.738], [7.177, 10.704, 11.774], [7.197, 1.58, 5.33], [6.483, 6.909, 11.821], [3.183, 4.375, 9.044], [5.951, 4.82, 10.408], [8.646, 0.603, 7.323], [3.17, 3.901, 10.652], [1.56, 3.396, 6.917], [2.054, 3.38, 8.462], [3.265, 7.353, 9.265], [1.76, 3.144, 12.623], [9.755, 7.556, 11.504], [4.642, 0.596, 13.5], [2.28, 8.56, 9.611], [7.62, 7.162, 7.628], [9.89, 1.242, 5.087], [4.726, 0.668, 8.413], [6.027, 0.759, 10.745], [4.043, 1.665, 16.328], [8.622, 8.436, 7.625], [1.057, 9.492, 10.175], [7.011, 6.846, 9.118], [3.937, 1.525, 9.528], [2.721, 4.232, 15.372], [9.582, 4.357, 8.869], [0.354, 4.46, 6.638], [0.52, 8.525, 11.373], [4.675, 0.869, 5.153], [4.265, 4.461, 6.322], [9.059, -0.098, 13.31], [3.661, 10.243, 5.758], [2.567, 5.884, 9.142], [8.454, 5.859, 7.044], [2.526, 5.729, 12.591], [5.608, 1.663, 7.49], [6.589, 2.254, 10.41], [6.298, 7.531, 6.741], [5.119, 8.113, 18.849], [6.716, 1.069, 22.503], [4.989, 7.361, 14.416], [5.278, 1.068, 20.977], [1.094, 1.163, 17.2], [10.534, 4.563, 20.973], [6.39, 9.817, 20.69], [9.161, 4.562, 22.441], [3.864, 6.323, 20.498], [10.528, 1.067, 20.974], [5.766, 3.158, 17.206], [5.276, 8.069, 20.983], [3.862, 9.821, 20.494], [7.864, 9.816, 22.075], [9.123, 2.808, 20.49], [3.747, 6.476, 18.451], [7.866, 6.316, 22.075], [7.867, 2.813, 22.073], [2.55, 8.092, 18.374], [10.247, 8.137, 15.146], [3.905, 8.073, 22.455], [9.44, 6.308, 14.822], [10.132, 10.004, 16.891], [9.116, 6.318, 20.49], [3.693, 9.795, 18.24], [8.748, 9.994, 18.386], [1.464, 8.068, 22.502], [7.421, 5.692, 14.106], [2.614, 6.318, 22.079], [8.958, 2.896, 18.426], [6.399, 2.816, 20.682], [10.225, 1.124, 18.857], [2.167, 9.938, 16.641], [1.071, 4.397, 16.676], [1.15, 2.815, 20.682], [6.722, 4.564, 22.503], [7.994, 1.753, 13.643], [4.798, 9.109, 16.57], [2.606, 7.46, 15.554], [2.615, 2.815, 22.076], [10.13, 2.849, 16.888], [10.336, 8.068, 18.668], [1.143, 6.317, 20.689], [7.749, 1.3, 18.126], [1.141, 9.819, 20.688], [9.132, 6.434, 18.298], [2.611, 9.819, 22.079], [9.157, 8.068, 22.445], [4.884, 4.55, 18.924], [3.93, 2.474, 18.254], [3.906, 1.068, 22.451], [3.872, 2.814, 20.494], [6.465, 7.968, 17.208], [6.391, 6.318, 20.691], [1.47, 4.565, 22.502], [10.528, 8.068, 20.975], [5.282, 4.565, 20.978], [10.162, 4.636, 18.839], [10.515, 6.221, 16.747], [7.425, 9.67, 16.716], [9.113, 9.818, 20.488], [7.618, 4.688, 18.232], [3.738, 1.929, 13.549], [6.717, 8.067, 22.505], [5.072, 0.881, 18.783], [8.075, 6.861, 16.446], [1.464, 1.071, 22.504], [2.064, 2.945, 17.669], [1.054, 8.242, 16.802], [2.523, 0.874, 18.662], [3.91, 4.566, 22.447], [9.156, 1.062, 22.448], [5.482, 6.025, 17.113], [3.106, 2.505, 15.086], [3.427, 5.843, 14.346], [9.577, 2.649, 13.176], [3.809, 9.811, 13.907], [8.51, 8.591, 11.296], [2.93, 1.689, 11.239], [4.996, 4.688, 14.037], [8.882, 9.671, 15.234], [6.445, 7.127, 13.501], [6.054, 0.776, 14.254], [8.367, 1.115, 15.454], [6.505, 1.382, 16.332], [2.319, 5.464, 17.817], [6.748, 3.388, 12.648], [0.121, 4.635, 14.746], [3.917, 8.606, 15.12], [7.776, 8.088, 18.712], [0.536, 3.065, 13.931], [1.366, 2.015, 15.166]]}, "run_times": ["melt and quench of 2 cells with the learned potential PET-MAD, 64 runs (164 atoms): 2,060 to 5,225 s each on 4 vCPUs (AMD EPYC, Intel Xeon).", "r²SCAN relaxation, 128 runs (164 atoms): 98 to 963 s each on 16 vCPUs (AMD EPYC, Intel Xeon).", "HSE06 single point, 4 runs (164 atoms): 377 to 1,376 s each on 16 vCPUs (AMD EPYC, Intel Xeon)."]}